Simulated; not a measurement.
{"molecule": "GeMe2Br", "what": "The cross section and rate for the ionisation of bromodimethylgermanium by electrons, with its polarisability, in the gas", "formula": "C2H6BrGe", "ligands": {"Me": "methyl"}, "about": "Each species is calculated as one molecule in vacuum, in its lowest form found. Molecules are chosen to fill series, and some have never been made.", "series": ["The ions of MMe2Br, in the gas", "The ions of GeBrX2, in the gas", "The ions of GeMe2X, in the gas", "The ions of GeMeₙBr, in the gas", "The ions of GeMe₃₋ₙBrₙ, in the gas", "The ions of GeMe2Brₙ, in the gas"], "method": {"structure": "The lowest form found of the neutral, a doublet, from starts that the learned potential OrbMol-v2 proposed. It was relaxed in ωB97X-D3(BJ), in PySCF.", "cross_section": "The binary-encounter-Bethe (BEB) model of Kim and Rudd (Phys. Rev. A 50, 3954), a formula with no fitted constant, on the binding and kinetic energies of Hartree–Fock orbitals from PySCF 2.15.1. Those are in def2-TZVP. The level with the largest share (94%) of the orbital that ωB97X-D3(BJ)'s ion lacks is moved to ωB97M-V's vertical ionisation energy, as is any that lies above that, and the others keep Hartree–Fock's energies, which are often too deep. The rates depend strongly on those levels, so they're rougher than the peak. It's the total over all the ions that a collision gives, but leaves out excitation followed by autoionisation. Orbitals of like energies are listed together. Atoms beyond Ne have that basis uncontracted, and SBKJC core potentials, after Huo and Kim (Chem. Phys. Lett. 319, 576). Ionisation from those cores is left out.", "on_G₀W₀'s_levels": "The same sum, on ωB97X-D3(BJ)'s orbitals in that basis, with their binding energies from PySCF's G₀W₀ (density-fitted, by analytic continuation), and with no level moved. Each estimates a band of the photoelectron spectrum, without spin–orbit coupling, though beyond about 20 eV a real band often breaks up into satellites. Levels that DFT puts deeper than 40 eV only keep DFT's energies, and are marked so. A level's make-up is Löwdin's, in the free atoms' orbitals. Each spin has levels of its own, which only roughly stand for the ion's multiplets.", "dipole_and_polarisability": "ωB97M-V without its VV10 term, in PySCF, with all electrons in x2c-TZVPPall and diffuse functions. The polarisability is the electronic part alone, from the dipole in small static fields."}, "checks_against_measurements": ["On 13 measured peak cross sections of main-group molecules (etchants, CO2 and halides of Si, Ga, Ge and Sn), BEB on Hartree–Fock's levels is off by a mean of 1.54 Å² (20.6%), and it misses the limits that were set beforehand (20% in values, 50% in their differences, and 85% of those with the right sign). Its mean signed error is -9.8%, and its largest is 3.71 Å². Its differences between related molecules are 38% off, and 10 of the 11 that are clearly not zero have the right sign. On those 13, BEB on G₀W₀'s levels is off by 22.7%, and misses the limits too. On 7 more (alcohols, oxides of nitrogen and C2H2), which are too few to judge, the two are off by 12.5% and 20.6%, or 16.1% and 19.5% with a rough value for SiMe4.", "The rates, and the cross sections away from the peak, aren't checked.", "On 240 measured photoelectron bands up to 20 eV, of 50 small closed-shell molecules with no metal (matched in order), G₀W₀ is off by a mean of 0.24 eV (1.6%) and at most 1.0 eV, which passes the limit of 3% that was set beforehand. On 58 measured first bands of closed shells, many with heavy atoms, G₀W₀ is off by a mean of 0.15 eV (1.3%) and at most 0.5 eV, which passes the limit of 3% that was set beforehand. Radicals' aren't checked.", "On 16 measured polarisabilities (of hydrides, halides, three metallocenes and OsO4), ωB97M-V is off by a mean of 0.31 Å³ (3.6%), which passes the limit of 6% that was set beforehand, as do its trends. It had no case like this one, so this counts as unchecked."], "vertical_ionisation_energy_eV": {"ωB97M-V": 7.9, "PBE0-D3(BJ)": 7.88, "r²SCAN-D4": 7.91, "B2GP-PLYP-D3(BJ)": 7.86, "CCSD(T)": 7.91}, "Hartree–Fock_orbitals_[binding_eV,kinetic_eV,electrons]": [[8.7, 18.6, 1, "moved to the ionisation energy"], [10.7, 21.0, 2], [11.0, 17.2, 1], [11.4, 17.3, 1], [11.9, 21.2, 2], [12.3, 20.3, 1], [12.5, 24.0, 1], [15.4, 26.0, 4], [15.8, 24.4, 4], [17.1, 17.4, 1], [18.3, 16.5, 1], [25.6, 33.2, 2], [26.2, 28.8, 2], [27.7, 13.9, 2], [305.6, 435.9, 4]], "BEB_cross_section_Å²": {"8 eV": 0.0153, "10 eV": 0.339, "12 eV": 0.945, "15 eV": 2.67, "20 eV": 5.88, "30 eV": 10.1, "50 eV": 13.1, "70 eV": 13.4, "100 eV": 12.6, "200 eV": 9.56, "500 eV": 5.4, "1000 eV": 3.22}, "its_peak": {"eV": 64, "Å²": 13.4}, "BEB_rate_coefficient_for_Maxwellian_electrons_m³_per_s": {"kT = 2 eV": {"value": 5.7e-16, "with_the_methods'_highest_and_lowest_ionisation_energies": [5.7e-16, 5.8e-16]}, "kT = 3 eV": {"value": 3.8e-15, "with_the_methods'_highest_and_lowest_ionisation_energies": [3.8e-15, 3.9e-15]}, "kT = 5 eV": {"value": 2.2e-14, "with_the_methods'_highest_and_lowest_ionisation_energies": [2.2e-14, 2.2e-14]}, "kT = 10 eV": {"value": 1e-13, "with_the_methods'_highest_and_lowest_ionisation_energies": [1e-13, 1e-13]}}, "on_G₀W₀'s_levels": {"G₀W₀_levels_[binding_eV,kinetic_eV,electrons,make-up]": [[8.1, 19.3, 1, "50% Ge 4p"], [10.2, 21.5, 2, "76% Br 4p"], [10.5, 17.4, 1, "93% Br 4p"], [10.8, 17.5, 1, "86% Br 4p"], [11.4, 20.7, 1, "58% Br 4p"], [11.5, 23.1, 1, "47% C 2p, 24% Br 4p"], [11.7, 20.8, 1, "57% Br 4p, 20% C 2p"], [11.7, 24.4, 1, "53% C 2p, 20% Ge 4p"], [14.5, 26.4, 4, "59% C 2p, 37% H 1s"], [14.8, 24.6, 4, "57% C 2p, 34% H 1s"], [16.0, 17.7, 1, "36% C 2p, 34% Ge 4s"], [16.6, 17.3, 1, "39% Ge 4s, 33% C 2p"], [22.6, 34.1, 2, "52% C 2s, 38% H 1s"], [23.0, 29.6, 2, "46% C 2s, 32% H 1s"], [23.7, 13.4, 2, "78% Br 4s"], [279.6, 435.5, 4, "99% C 1s", "DFT's"]], "BEB_cross_section_Å²": {"10 eV": 0.273, "12 eV": 1.15, "15 eV": 3.12, "20 eV": 6.78, "30 eV": 11.4, "50 eV": 14.5, "70 eV": 14.7, "100 eV": 13.8, "200 eV": 10.3, "500 eV": 5.81, "1000 eV": 3.46}, "its_peak": {"eV": 62, "Å²": 14.8}, "BEB_rate_coefficient_for_Maxwellian_electrons_m³_per_s": {"kT = 2 eV": 6.2e-16, "kT = 3 eV": 4.4e-15, "kT = 5 eV": 2.5e-14, "kT = 10 eV": 1.2e-13}, "agreement": "Its first level, at 8.15 eV, is 3% above ωB97M-V's vertical ionisation energy without its spin–orbit shift. Its peak is 10% above that on Hartree–Fock's levels, and its rate at kT = 3 eV is 13% above theirs."}, "in_ωB97M-V": {"dipole_moment_D": 2.75, "mean_polarisability_Å³": 12.4}, "atoms_in_ωB97X-D3(BJ)_Å": "Ge 0.000 0.000 0.000; C 1.323 -0.509 -1.351; H 0.821 -0.806 -2.274; H 1.966 0.352 -1.549; H 1.935 -1.335 -0.990; C -1.012 1.591 -0.532; H -0.305 2.395 -0.752; H -1.672 1.907 0.275; H -1.604 1.375 -1.423; Br 1.201 0.603 1.896", "run_times": ["ωB97X-D3(BJ) relaxations of a neutral species, with its vibrations, and its single points in four functionals and with spin–orbit coupling, and its ions at that structure, its Hartree–Fock orbitals and its dipole in small fields, in PySCF (10 atoms): 1,122 s on 4 vCPUs (AMD EPYC).", "ωB97X-D3(BJ) single points of a neutral and its cation, with the neutral's Hartree–Fock orbitals and G0W0 levels, in PySCF (10 atoms): 126 s on 4 vCPUs (Intel Xeon)."]}